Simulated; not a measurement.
{"formula": "MgSnVCl6", "space_group": "P-31c", "property": "band gap", "method": {"name": "HSE06, without phonons or spin–orbit coupling, but for the values that name the coupling", "program": "dft", "known_error": "In our tests on 44 magnetic insulators of 3d metals, HSE06 missed the measured gap, mostly an edge of absorption, by 0.7 eV on average, and was usually too wide."}, "notes": ["HSE06's band edges were sought on its k-mesh, at points where the ground state's bands lie at or near their edges, and where its own levels pointed to a narrower gap. So a place that symmetry doesn't fix is usually taken from those bands, and is only rough.", "Excitations within a partly filled d shell can absorb light far below this gap.", "That is with the moments along c, and is only an estimate, since a magnet's band edges may be other states in the two methods.", "Coordinates of k are in the reciprocal axes of the conventional cell.", "The remaining notes are on the crystal's structure and ground state.", "r²SCAN+U can choose the wrong magnetic order, or give one to a crystal that really has none."], "values": {"band_gap_eV": 3.36, "gap_type": "indirect", "valence_top_at": "near k = (0.32, 0.32, 0.11)", "conduction_bottom_at": "M", "least_direct_gap_eV": 3.42, "least_direct_gap_at": "near k = (0.47, 0.06, 0.06)", "band_gap_with_spin_orbit_eV": 3.19, "sizes_of_the_largest_moments_within_atomic_spheres_μB": {"V": 2.5}}, "structure": {"cell": {"a": 6.456, "c": 12.286}, "sites": [["Mg", "2c", "1/3", "2/3", 0.25], ["Sn", "2b", 0, 0, 0], ["V", "2d", "2/3", "1/3", 0.25], ["Cl", "12i", 0.0007, 0.3616, 0.6353]], "relaxed_in": "r²SCAN+U (U = 1 eV on V)", "starting_structure": "a calculated one from the Alexandria database"}, "ground_state": {"method": "r²SCAN+U", "program": "dft", "energy_above_hull_meV_per_atom": 32, "band_gap_eV": 2.65, "band_gap_with_spin_orbit_eV": 2.48, "magnetic_order": "antiferromagnetic"}, "notes_on_the_results": {"notes": ["The gap with spin–orbit coupling is HSE06's, less the 0.17 eV that the coupling takes from the gap in r²SCAN+U on this structure."]}, "run_times": {"this_property": ["HSE06 single point with band energies (18 atoms, 32 k-points, bands at 3 k-points, spin-polarised): 4.6 min on 16 vCPUs (Intel Xeon)."]}}